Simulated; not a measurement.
{"series": "The ions of HfOBrₙ, in the gas", "what_changes": "the number of Br ligands, n", "about": "These values are gathered from the members' own records, and the series may have further members that aren't given here. A pair of members is compared in the methods that have both. The methods disagree on it if two put it in opposite orders, each by more than any stated margin, and it's otherwise too close to tell if one is within that margin. Signs are counted likewise. A percentage is null where the mean size is within the margin. Agreement between methods doesn't show that they're right.", "quantities": [{"quantity": "the vertical ionisation energy, in eV", "methods_and_checks": ["Single points in PySCF, in a triple-zeta basis with diffuse functions (quadruple zeta for CCSD(T)), on ωB97X-D3(BJ) structures, with a shared spin–orbit shift and, unless the value is vertical, zero-point energy. A member may never have been made. The check that follows covers only the members that are marked as within it. On 24 measured vertical ionisation energies of transition metals' compounds (d⁰ and d¹⁰ halides and oxides, metallocenes and two carbonyls), ωB97M-V is off by a mean of 0.22 eV (2.3%), which passes the limit of 5% that was set beforehand, as do its trends."], "members": [{"member": "HfO", "ωB97M-V": 8.03, "PBE0-D3(BJ)": 7.78, "r²SCAN-D4": 7.63, "B2GP-PLYP-D3(BJ)": 7.77, "CCSD(T)": 7.86}, {"member": "HfOBr", "ωB97M-V": 7.69, "PBE0-D3(BJ)": 7.75, "r²SCAN-D4": 7.75, "B2GP-PLYP-D3(BJ)": 7.65, "CCSD(T)": 7.62}, {"member": "HfOBr2", "ωB97M-V": 10.86, "PBE0-D3(BJ)": 10.41, "r²SCAN-D4": 10.19, "B2GP-PLYP-D3(BJ)": 11.1, "CCSD(T)": 10.96}], "agreement": {"margin": 0.05, "all methods": {"on_each_member's_sign": {"agree": 3, "disagree": 0}, "on_each_pair's_order": {"agree": 2, "disagree": 1}}, "PBE0-D3(BJ) against ωB97M-V": {"on_each_member's_sign": {"agree": 3, "disagree": 0}, "on_each_pair's_order": {"agree": 2, "disagree": 0, "too_close_to_tell": 1}, "mean_difference": -0.213, "mean_absolute_difference_as_percent_of_the_mean_size": 2.9, "mean_absolute_difference_in_changes_between_members_as_percent_of_their_mean_size": 16.1}, "r²SCAN-D4 against ωB97M-V": {"on_each_member's_sign": {"agree": 3, "disagree": 0}, "on_each_pair's_order": {"agree": 2, "disagree": 1}, "mean_difference": -0.337, "mean_absolute_difference_as_percent_of_the_mean_size": 4.3, "mean_absolute_difference_in_changes_between_members_as_percent_of_their_mean_size": 23.0}, "B2GP-PLYP-D3(BJ) against ωB97M-V": {"on_each_member's_sign": {"agree": 3, "disagree": 0}, "on_each_pair's_order": {"agree": 3, "disagree": 0}, "mean_difference": -0.02, "mean_absolute_difference_as_percent_of_the_mean_size": 2.0, "mean_absolute_difference_in_changes_between_members_as_percent_of_their_mean_size": 15.8}, "CCSD(T) against ωB97M-V": {"on_each_member's_sign": {"agree": 3, "disagree": 0}, "on_each_pair's_order": {"agree": 3, "disagree": 0}, "mean_difference": -0.0467, "mean_absolute_difference_as_percent_of_the_mean_size": 1.3, "mean_absolute_difference_in_changes_between_members_as_percent_of_their_mean_size": 8.5}}}, {"quantity": "the adiabatic ionisation energy, in eV", "methods_and_checks": ["Single points in PySCF, in a triple-zeta basis with diffuse functions (quadruple zeta for CCSD(T)), on ωB97X-D3(BJ) structures, with a shared spin–orbit shift and, unless the value is vertical, zero-point energy. A member may never have been made. Each ion has the lowest form that any start reached. Other isomers weren't searched for, and may lie lower. The check that follows covers only the members that are marked as within it. On 23 measured adiabatic ionisation energies of transition metals' compounds (small oxides, carbonyls, Cp compounds and three monofluorides), ωB97M-V is off by a mean of 0.22 eV (2.9%), which passes the limit of 5% that was set beforehand, as do its trends."], "members": [{"member": "HfO", "note": "It's within the check.", "ωB97M-V": 7.98, "PBE0-D3(BJ)": 7.73, "r²SCAN-D4": 7.59, "B2GP-PLYP-D3(BJ)": 7.77, "CCSD(T)": 7.86}, {"member": "HfOBr", "ωB97M-V": 7.57, "PBE0-D3(BJ)": 7.62, "r²SCAN-D4": 7.62, "B2GP-PLYP-D3(BJ)": 7.57, "CCSD(T)": 7.56}, {"member": "HfOBr2", "ωB97M-V": 10.21, "PBE0-D3(BJ)": 10.0, "r²SCAN-D4": 9.93, "B2GP-PLYP-D3(BJ)": 10.35, "CCSD(T)": 10.36}], "agreement": {"margin": 0.05, "all methods": {"on_each_member's_sign": {"agree": 3, "disagree": 0}, "on_each_pair's_order": {"agree": 2, "disagree": 0, "too_close_to_tell": 1}}, "PBE0-D3(BJ) against ωB97M-V": {"on_each_member's_sign": {"agree": 3, "disagree": 0}, "on_each_pair's_order": {"agree": 3, "disagree": 0}, "mean_difference": -0.137, "mean_absolute_difference_as_percent_of_the_mean_size": 2.0, "mean_absolute_difference_in_changes_between_members_as_percent_of_their_mean_size": 11.4}, "r²SCAN-D4 against ωB97M-V": {"on_each_member's_sign": {"agree": 3, "disagree": 0}, "on_each_pair's_order": {"agree": 2, "disagree": 0, "too_close_to_tell": 1}, "mean_difference": -0.207, "mean_absolute_difference_as_percent_of_the_mean_size": 2.8, "mean_absolute_difference_in_changes_between_members_as_percent_of_their_mean_size": 16.7}, "B2GP-PLYP-D3(BJ) against ωB97M-V": {"on_each_member's_sign": {"agree": 3, "disagree": 0}, "on_each_pair's_order": {"agree": 3, "disagree": 0}, "mean_difference": -0.0233, "mean_absolute_difference_as_percent_of_the_mean_size": 1.4, "mean_absolute_difference_in_changes_between_members_as_percent_of_their_mean_size": 13.3}, "CCSD(T) against ωB97M-V": {"on_each_member's_sign": {"agree": 3, "disagree": 0}, "on_each_pair's_order": {"agree": 3, "disagree": 0}, "mean_difference": 0.00667, "mean_absolute_difference_as_percent_of_the_mean_size": 1.1, "mean_absolute_difference_in_changes_between_members_as_percent_of_their_mean_size": 10.2}}}, {"quantity": "the adiabatic electron affinity, in eV", "methods_and_checks": ["Single points in PySCF, in a triple-zeta basis with diffuse functions (quadruple zeta for CCSD(T)), on ωB97X-D3(BJ) structures, with a shared spin–orbit shift and, unless the value is vertical, zero-point energy. A member may never have been made. Each ion has the lowest form that any start reached. Other isomers weren't searched for, and may lie lower. The check that follows covers only the members that are marked as within it. On 36 measured adiabatic electron affinities of transition metals' compounds (mostly oxides and carbonyls, with only two halides), ωB97M-V is off by a mean of 0.20 eV (9.8%), which passes the limit of 12% that was set beforehand, as do its trends."], "members": [{"member": "HfO", "note": "It's within the check. The spin–orbit shift, which is only rough for a transition metal's ions, is 0.19 eV for this value.", "ωB97M-V": 0.52, "PBE0-D3(BJ)": 0.7, "r²SCAN-D4": 0.99, "B2GP-PLYP-D3(BJ)": 0.46, "CCSD(T)": 0.58}, {"member": "HfOBr", "ωB97M-V": 2.03, "PBE0-D3(BJ)": 1.82, "r²SCAN-D4": 1.67, "B2GP-PLYP-D3(BJ)": 1.93, "CCSD(T)": 2.16}, {"member": "HfOBr2", "ωB97M-V": 2.15, "PBE0-D3(BJ)": 2.22, "r²SCAN-D4": 2.29, "B2GP-PLYP-D3(BJ)": 2.18, "CCSD(T)": 2.23}], "agreement": {"margin": 0.05, "all methods": {"on_each_member's_sign": {"agree": 3, "disagree": 0}, "on_each_pair's_order": {"agree": 3, "disagree": 0}}, "PBE0-D3(BJ) against ωB97M-V": {"on_each_member's_sign": {"agree": 3, "disagree": 0}, "on_each_pair's_order": {"agree": 3, "disagree": 0}, "mean_difference": 0.0133, "mean_absolute_difference_as_percent_of_the_mean_size": 9.8, "mean_absolute_difference_in_changes_between_members_as_percent_of_their_mean_size": 23.9}, "r²SCAN-D4 against ωB97M-V": {"on_each_member's_sign": {"agree": 3, "disagree": 0}, "on_each_pair's_order": {"agree": 3, "disagree": 0}, "mean_difference": 0.0833, "mean_absolute_difference_as_percent_of_the_mean_size": 20.6, "mean_absolute_difference_in_changes_between_members_as_percent_of_their_mean_size": 50.9}, "B2GP-PLYP-D3(BJ) against ωB97M-V": {"on_each_member's_sign": {"agree": 3, "disagree": 0}, "on_each_pair's_order": {"agree": 3, "disagree": 0}, "mean_difference": -0.0433, "mean_absolute_difference_as_percent_of_the_mean_size": 4.0, "mean_absolute_difference_in_changes_between_members_as_percent_of_their_mean_size": 8.0}, "CCSD(T) against ωB97M-V": {"on_each_member's_sign": {"agree": 3, "disagree": 0}, "on_each_pair's_order": {"agree": 3, "disagree": 0}, "mean_difference": 0.09, "mean_absolute_difference_as_percent_of_the_mean_size": 5.7, "mean_absolute_difference_in_changes_between_members_as_percent_of_their_mean_size": 4.3}}}, {"quantity": "the peak of the total cross section for ionisation by electrons, in Å²", "methods_and_checks": ["The binary-encounter-Bethe (BEB) model, on PySCF's Hartree–Fock orbitals with its threshold moved to DFT's ionisation energy, or on G₀W₀'s levels from ωB97X-D3(BJ). Both have core potentials beyond Ne. On 1 measured peak cross section of a transition metal's compound, BEB on Hartree–Fock's levels is off by 0.30 Å² (2.0%), but that is too few to judge."], "members": [{"member": "HfO", "BEB on Hartree–Fock's levels": 6.5, "BEB on G₀W₀'s levels": 7.23}, {"member": "HfOBr", "BEB on Hartree–Fock's levels": 9.72, "BEB on G₀W₀'s levels": 10.9}, {"member": "HfOBr2", "BEB on Hartree–Fock's levels": 12.6, "BEB on G₀W₀'s levels": 14.1}], "agreement": {"BEB on G₀W₀'s levels against BEB on Hartree–Fock's levels": {"on_each_member's_sign": {"agree": 3, "disagree": 0}, "on_each_pair's_order": {"agree": 3, "disagree": 0}, "mean_difference": 1.14, "mean_absolute_difference_as_percent_of_the_mean_size": 11.8, "mean_absolute_difference_in_changes_between_members_as_percent_of_their_mean_size": 12.6}}}, {"quantity": "the mean static electronic polarisability, in Å³", "methods_and_checks": ["ωB97M-V without its VV10 term, in PySCF, with all electrons in x2c-TZVPPall and diffuse functions. The polarisability is the electronic part alone, from the dipole in small static fields. The check that follows covers only the members that are marked as within it. On 16 measured polarisabilities (of hydrides, halides, three metallocenes and OsO4), ωB97M-V is off by a mean of 0.31 Å³ (3.6%), which passes the limit of 6% that was set beforehand, as do its trends."], "members": [{"member": "HfO", "ωB97M-V": 12.0}, {"member": "HfOBr", "ωB97M-V": 13.6}, {"member": "HfOBr2", "ωB97M-V": 12.3}]}]}